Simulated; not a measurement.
{"formula": "Cu3PSe4", "space_group": "I-42m", "property": "electronic permittivity and Born charges", "method": {"name": "HSE06 perturbation theory, with the ions held, on the structure from r²SCAN", "program": "dft", "known_error": "In our tests of HSE06 on 19 crystals without moments, the electronic permittivity was typically 2% from the measured one, and at worst 35% too low."}, "notes": ["The structure's stability wasn't tested in HSE06.", "The remaining notes are on the crystal's structure and ground state.", "r²SCAN puts Cu's and Ag's filled d levels too high, so such a compound's gap is typically 0.6 to 1.1 eV too narrow, and can close."], "caution": "Some of these results are doubtful; see the notes after them.", "values": {"electronic_permittivity": null, "refractive_index": null, "principal_refractive_indices": null, "birefringence": null, "reflectance_below_the_gap": null, "electronic_polarisability_Å3_per_formula_unit": null, "electronic_permittivity_tensor": null, "born_charges_e": null}, "structure": {"cell": {"a": 5.497, "c": 10.826}, "sites": [["Cu", "2a", 0, 0, 0], ["Cu", "4d", 0, 0.5, 0.25], ["P", "2b", 0, 0, 0.5], ["Se", "8i", 0.239, 0.239, 0.3767]], "relaxed_in": "r²SCAN", "starting_structure": "a calculated one from the Open Quantum Materials Database"}, "ground_state": {"method": "r²SCAN", "program": "dft", "energy_above_hull_meV_per_atom": 0, "magnetic_order": "none"}, "notes_on_the_results": {"notes": ["The numbers that follow are only as calculated, and are too unsure to count as results. The response to a field didn't converge with the k-points of our usual mesh, and no finer one was run.", "Electronic permittivity ε∞, with the ions held: 8.92 in the plane of a and b and 9.51 along c, with a mean of 9.12. Well below the gap and above the vibrations, the mean gives a refractive index of 3.020, and the birefringence is 0.096, with the higher index for a field along c.", "Born charges in e, as means over directions: Cu1 +0.92 (principal values +0.66, +1.05 and +1.05), Cu2 +0.87, P +2.10, Se −1.19 (principal values −1.68, −1.04 and −0.84).", "Where the gap without exact exchange is narrow or closed, as it is here, HSE06's electronic permittivity can be far off."]}, "run_times": {"this_property": ["HSE06 single point (8 atoms, 75 k-points): 22 s on 16 vCPUs (AMD EPYC).", "HSE06 DFPT permittivity and Born charges with their ground state (8 atoms, 75 k-points): 9.6 min on 32 vCPUs (AMD EPYC).", "Together these used 5.2 vCPU-hours."]}}